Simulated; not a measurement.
{"formula": "Rb2Mo3O9(SeO3)", "space_group": "P6_3", "property": "effective masses", "method": {"name": "r²SCAN without spin–orbit coupling or phonons, as the bare bands' conductivity masses, averaged over each edge's carriers at 300 K", "program": "The DFT code and BoltzTraP2 26.3.1"}, "notes": ["A carrier's mass is the harmonic mean over directions.", "The distance to the next band is the least at one k-point, among the states within 0.1 eV of the edge.", "A density-of-states mass gives the effective density of states at 300 K, and can lie under the conductivity mass where a band isn't parabolic.", "Values are capped at 50 mₑ. A heavier mass is only rough, and the interpolation's noise can make it far too light.", "The remaining notes are on the crystal's structure and ground state.", "The gap in r²SCAN is typically 20 to 30% too narrow, by our tests."], "caution": "Some of these results are doubtful; see the notes after them.", "structure": {"cell": {"a": 7.301, "c": 12.08}, "sites": [["Rb", "2b", "1/3", "2/3", 0], ["Rb", "2b", "1/3", "2/3", 0.3837], ["Mo", "6c", 0.1341, 0.3396, 0.6662], ["Se", "2a", 0, 0, 0.4359], ["O", "6c", 0.0868, 0.5472, 0.6193], ["O", "6c", 0.1178, 0.8723, 0.4958], ["O", "6c", 0.1223, 0.252, 0.1789], ["O", "6c", 0.2015, 0.405, 0.802]], "relaxed_in": "r²SCAN", "starting_structure": "a calculated one from the Materials Project"}, "values": {"electron_mass_mₑ": 8.8, "electron_masses_by_direction_mₑ": {"in the ab plane": 6.0, "along c": "over 50"}, "electron_density_of_states_mass_mₑ": 16, "effective_density_of_conduction_states_at_300_K_per_cm3": 1.6e+21, "conduction_bottom_at": "K", "distance_to_the_next_conduction_band_eV": 0.0, "hole_mass_mₑ": 26, "hole_masses_by_direction_mₑ": {"in the ab plane": 34, "along c": 18}, "hole_density_of_states_mass_mₑ": 14, "effective_density_of_valence_states_at_300_K_per_cm3": 1.3e+21, "valence_top_at": "Γ", "distance_to_the_next_valence_band_eV": 0.0}, "ground_state": {"method": "r²SCAN", "program": "dft", "energy_above_hull_meV_per_atom": 0, "magnetic_order": "none"}, "notes_on_the_results": {"notes": ["Electrons, whose edge lies at K: 5.97 mₑ in the ab plane and 240 along c, with a harmonic mean of 8.84. Their density-of-states mass, with all bands and valleys, is 16.2 mₑ. Two bands meet at the edge, to within 5 meV."], "on_the_method": {"known_error": "We have no test on bands as narrow as its electrons' and holes', whose masses depend strongly on the functional, and whose real carriers often hop as small polarons."}}, "run_times": {"this_property": ["r²SCAN single point with band energies, 4 runs (36 atoms, 32 k-points): from 18 s (bands at 24 k-points) to 3.2 min (bands at 320 k-points) on 16 vCPUs (AMD EPYC), summing to 7.3 min.", "r²SCAN single point with band energies (36 atoms, 32 k-points, bands at 1 k-point): 24 s on 4 vCPUs (AMD EPYC).", "BoltzTraP2, band interpolation and Boltzmann transport (36 atoms, 10 bands, 65 irreducible k-points): 4 s on 4 vCPUs (AMD EPYC).", "Together these used 2.0 vCPU-hours."]}}